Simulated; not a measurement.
{"material": "amorphous Si₉₅Mg₅ oxide", "nominal_atomic_percent": {"Mg": 1.69, "O": 66.1, "Si": 32.2}, "how_its_cells_were_made": "The learned potential PET-MAD-S 1.6 cooled 6 melts of about 100 atoms (starting temperature 4000 to 4500 K) at 88 to 99 K/ps, with its pressure corrected to DFT's, to 45% of their starting temperature, and then to 300 K in a few ps. VASP, in r²SCAN+rVV10 without spin, then relaxed each glass's atoms and volume at 0 K. Springs kept the hot anions from pairing. So fast a quench leaves more disorder than a real glass has, and the composition may really crystallise or unmix.", "cell": "Number 6 of 6. One cell's values scatter about the glass's.", "atoms_in_the_cell": {"Mg": 1, "O": 67, "Si": 33}, "structure": {"method": "A learned potential's quench, last relaxed in r²SCAN+rVV10 by our DFT code.", "cubic_cell_side_angstrom": 11.278, "positions_angstrom": {"Mg": [[6.57, 2.49, 9.25]], "O": [[4.18, 0.21, 8.96], [0.53, 7.42, 0.8], [3.76, 1.41, 3.29], [5.82, 8.32, 1.39], [7.34, 2.6, 4.78], [6.32, 4.14, 10.13], [10.92, 5.18, 1.68], [3.64, 10.94, 0.2], [8.78, 6.12, 0.18], [9.63, 3.51, 0.15], [4.86, 3.02, 1.54], [8.22, 11.22, 3.16], [5.45, 6.83, 6.49], [10.94, 2.51, 8.22], [3.75, 4.03, 10.51], [7.16, 10.19, 8.24], [5.75, 1.42, 10.85], [10.99, 1.33, 10.49], [7.56, 8.07, 9.94], [7.68, 6.26, 5.17], [5.75, 0.5, 1.86], [5.0, 6.28, 11.21], [2.37, 8.71, 4.97], [4.31, 6.39, 2.44], [8.65, 2.07, 9.52], [9.65, 6.84, 3.5], [8.51, 4.49, 3.36], [3.95, 10.1, 2.69], [0.46, 8.0, 7.61], [1.56, 7.39, 9.76], [3.39, 8.29, 0.79], [9.47, 2.15, 3.15], [7.27, 6.6, 2.56], [5.48, 5.13, 4.4], [3.19, 6.2, 4.86], [6.55, 1.94, 7.4], [7.91, 10.39, 5.71], [8.77, 3.22, 6.98], [2.05, 5.23, 0.75], [1.74, 1.0, 8.69], [9.56, 9.55, 7.78], [10.13, 8.08, 10.28], [5.79, 11.07, 4.33], [11.0, 5.59, 10.37], [3.3, 4.05, 3.35], [2.84, 10.94, 6.56], [5.32, 8.33, 8.62], [1.38, 3.25, 10.14], [8.96, 0.99, 0.78], [9.14, 0.68, 7.38], [11.21, 8.94, 3.44], [2.23, 9.69, 8.75], [9.86, 8.34, 5.65], [8.41, 8.54, 1.11], [5.91, 10.1, 10.45], [3.1, 7.48, 7.59], [1.52, 10.97, 4.09], [4.67, 5.72, 8.73], [1.59, 10.02, 1.61], [2.38, 2.71, 1.24], [7.23, 8.96, 3.56], [0.42, 10.14, 6.25], [6.52, 4.4, 6.62], [1.71, 6.76, 2.91], [0.53, 6.88, 5.07], [10.78, 0.02, 2.39], [7.25, 2.61, 1.98]], "Si": [[7.29, 10.43, 4.23], [1.85, 10.19, 5.48], [2.38, 3.81, 0.01], [0.17, 7.16, 10.53], [4.07, 5.44, 3.72], [3.52, 2.77, 2.41], [8.38, 10.54, 7.25], [6.27, 5.68, 5.7], [7.23, 2.96, 6.4], [3.15, 9.81, 1.29], [10.72, 8.99, 6.85], [9.57, 1.98, 10.92], [9.36, 0.74, 2.36], [2.77, 11.12, 8.21], [4.84, 0.01, 10.45], [8.08, 2.96, 3.36], [1.0, 6.11, 1.62], [9.39, 2.13, 7.98], [7.21, 8.16, 2.15], [4.78, 0.14, 3.11], [5.01, 5.02, 10.17], [6.53, 9.14, 9.3], [0.64, 10.29, 2.89], [8.72, 7.7, 11.01], [4.62, 7.26, 1.13], [10.61, 7.75, 4.37], [0.7, 2.01, 9.38], [4.65, 7.06, 7.87], [1.99, 7.19, 4.47], [1.88, 8.15, 8.39], [6.0, 1.95, 1.19], [8.27, 6.03, 3.68], [10.03, 5.06, 0.3]]}}, "density": {"method": "The volume that VASP's r²SCAN+rVV10 gave after the learned potential's quench.", "known_error": "It was 4% from the measured density (root mean square) in 45 oxide glasses and dense films.", "g_per_cm3": 2.34}, "thermal_conductivity": {"method": "Calculated by the harmonic theory of Allen and Feldman, in r²SCAN+rVV10 without spin, by our plane-wave PAW DFT code. That relaxed the cell's atoms again at its volume, to 0.003 eV/Å, and found its force constants by perturbation theory, at 500 eV and Γ. They were interpolated to 4×4×4 wavevectors, with the long-ranged forces of the Born charges. A mode's diffusivity sums its couplings to the others by the heat flux, and we gave that sum's delta function a Gaussian's standard deviation of 1.5 meV, which is four spacings of the lower half of the modes. The modes have Bose–Einstein statistics, and the structure is frozen at every temperature. Anharmonicity, the long free paths of sound waves, any electrons' heat and a film's interfaces are left out.", "known_error": "It usually reads low, and it failed its check on films. For about 55 bulk oxide glasses at room temperature, it gave a median 0.8 of the measured value, and 0.65 to 1.1 for eight in ten. About a quarter of those were measured as diffusivities, which we multiplied by our own heat capacities. For 19 oxide and nitride films the median was 0.8 too, but that range was 0.5 to 1.6, and it predicted the changes between one laboratory's films no better than assuming none. In–Zn and In–Ga–Zn oxides read 0.45 to 0.75, and no oxide of Hf or Zr could be checked. Other temperatures are nearly unchecked, and the cold values can be much lower still, as Si₃N₄'s was at 100 K.", "at_300_k_w_per_m_k": 0.972, "along_x_y_and_z_at_300_k_w_per_m_k": [0.951, 0.976, 0.99], "by_temperature_w_per_m_k": {"100 K": 0.466, "150 K": 0.661, "200 K": 0.798, "250 K": 0.897, "300 K": 0.972, "400 K": 1.08, "500 K": 1.14, "600 K": 1.18}}, "dielectric_response": {"method": "Perturbation theory in r²SCAN+rVV10 by our DFT code, on a shifted 2×2×2 mesh, with the ions' part from the harmonic modes at Γ. One soft mode can dominate that part in a cell.", "known_error": "These weren't themselves checked against measurements. In 356 oxide cells both constants were a median 2% above those of a method in VASP, whose static constant erred by about 25% against measured oxides. That one was 1.6 to 1.8 times too high for five of nine films with much La or Zr, and only 0.4 to 0.6 of the four highest measured constants, those of Nb₂O₅, SrTa₂O₆, LaLuO₃ and a bismuth borate.", "electronic_dielectric_constant": 2.22, "static_dielectric_constant": 4.11, "mean_born_charges_e": {"Mg": 1.98, "O": -1.61, "Si": 3.22}}, "run_times": ["r²SCAN+rVV10 relaxation, perturbation theory with a field and Allen–Feldman sums in our DFT code (101 atoms): 383 s on 16 vCPUs (AMD EPYC)."]}